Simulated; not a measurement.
{"property": "core-level binding energies and their shifts (XPS)", "surface": "bare NiSi(010), in the setting Pnma, whose b is the shortest axis", "species": "InMe3 (trimethylindium), after a reaction on the surface. It is split into CH3In (bonded to the surface's Ni and Si) and 2 × CH3 (bonded to the surface's Si). Within the adsorbate 2 In–C bonds opened.", "structure_from": "r²SCAN+rVV10 in our DFT code relaxed it, after a search with a learned potential. That search was for the whole adsorbate and met this product on the way, so other products may lie lower, and the barrier to it wasn't calculated. In that functional it lies at -4.23 eV from the clean slab and the free adsorbate.", "series": ["Core levels of the products of the adsorption of the compounds MMe3 on bare NiSi(010), in the setting Pnma, whose b is the shortest axis, changing the central atom M", "Core levels of the products of the adsorption of InMe3 on bare silicides and aluminides, changing the compound"], "slab": "The slab was cut from the bulk crystal, with 5 atomic layers. The lowest 2 are held at the bulk's places. Here its cell has 40 Ni, 40 Si, In, 3 C and 9 H in all, on 1.13 nm², which makes 0.89 of the added species per nm². This five-layer slab takes a (1×2) distortion of up to 0.5 Å, which is calculated and not a measured one, and an adsorbate can change it. The clean face is metastable, as a rearranged form of a slab of 80 atoms lies about 0.1 eV lower in r²SCAN+rVV10.", "definition": "A binding energy is the energy that takes one electron out of that atom's core shell, with the other electrons relaxed and the nuclei held, as in the main line of an X-ray photoelectron spectrum (XPS). It counts from the Fermi level. For a shift from a gas, the clean face's work function is added. A shift is this line less the other, so that a positive one is a higher binding energy. Its initial-state part is the change in the depth of the shell's Kohn–Sham level without a hole, and its final-state part is the rest, which is negative where the hole is better screened. Satellites, multiplets and vibrations are left out.", "method": "Plane-wave PAW DFT in VASP 6.6.1, in r²SCAN, RPBE and PBEsol, all on that one structure, with a cutoff of 450 eV, real-space projectors, Gaussian smearing of 0.15 eV, a shifted 3×3 mesh, and the Coulomb kernel cut off across the vacuum. The PAW files are Ni, Si_GW, In_d, C and H. Each energy is the difference of two self-consistent total energies, with and without the hole (ΔSCF). The hole is spherical and has no spin, and the rest of the core is frozen. The runs have no spin. The electron goes to the Fermi level. Our own classical correction, for a charge and its mirror image with the calculated dipole, takes out the repulsion of the hole's periodic images. Charges are Bader's, from critic2, and count the hole's own. They're only a rough guide to a shift, since a hole makes its atom's basin swell, and the border between two atoms of one element moves easily. So a species' gain of Bader electrons overstates what the hole draws from the slab, most of all where its atom is bonded to the surface. A bond here is a distance within about 0.4 Å of the sum of two covalent radii.", "scale": "The calculation gives only differences, so each functional is made to match one measured line of each element, which no shift depends on: In 3d5/2 at 443.9 eV from the Fermi level in indium (as given by the X-Ray Data Booklet); C 1s at 290.84 eV in CH4 gas (as given by Wang and Chong, 2025); Ni 2p3/2 at 852.8 eV from the Fermi level in NiAl (as given by Hsu et al., 1988); Si 2p3/2 at 107.1 eV in SiH4 gas (our estimate from the 107.3 eV that Ozaki et al., 2016 give for Si 2p, which we take for the doublet's centre).", "known_errors": "Our lab check was on faces of metals, clean and with atoms or small molecules. r²SCAN missed 19 measured shifts of the substrate's own top atoms by 0.07 eV on average, or 20% of their mean size (RPBE by 0.06 eV and PBEsol by 0.06 eV), and by 0.1 at most, and had the right sign in 15 of the 15 of 0.2 eV or more. It missed 34 binding energies by 0.20 eV on average, or 0.05% (RPBE by 0.26 eV and PBEsol by 0.27 eV), and by 0.7 at most. In a change of those from one species or surface to another it missed by 0.29 eV, or 23% of the changes' mean size. That met our own marks. It had no case like this one, with such a species on this sort of substrate, so these values' errors may be larger. The scale of In and Ni is set in a metallic crystal, and carries over to other materials less well. On such scales r²SCAN's binding energies of gases were off from measurements by -0.1 to +0.1 eV for Sn, -1.2 to -0.3 eV for Ti, -1.1 to -0.3 eV for Cr, +0.3 to +0.4 eV for Fe and +0.2 to +0.9 eV for Co (at most 0.3%), and no other element was tested. A distance between such a line and another element's has that error too, and shifts between like compounds should be surer. On the molecules by which we chose the PAW files, r²SCAN's shifts differed on average from those of all-electron PySCF, whose whole core relaxes, by 0.04 eV for In (2%; 3 molecules; 0.08 eV in the final-state part alone), 0.05 eV for C (1%; 10 molecules; 0.03 eV in the final-state part alone), 0.08 eV for Ni (8%; 3 molecules; 0.23 eV in the final-state part alone) and 0.18 eV for Si (7%; 6 molecules; 0.11 eV in the final-state part alone). In tests on Al, Cu or Ru, a line moved by 0.02 eV on average and 0.07 at most with the holes twice as far apart, at the same coverage (6 holes, in PBEsol); by 0.01 eV on average and 0.02 at most with a finer k-mesh (6 holes, in PBEsol); by 0.04 eV on average and 0.14 at most with a cutoff of 600 eV and exact projectors (6 holes, in r²SCAN). At the top of a tall species the holes' distance moved one by 0.11 eV. No thicker slab of a metal was tested. No shift of a surface species from a free molecule was checked against measurements, and such a one also has the error of the face's vacuum level. The lines are for this coverage, and include the field of the species in the other cells. In three PBEsol tests outside metals, a quarter of the coverage moved a line by 0.14 to 0.37 eV, or 14 to 27% of the species' change to the vacuum level. A line also depends on its structure: bonds 0.02 Å shorter moved one molecule's Hf 4f by 0.22 eV.", "substrate": {"about": "Its own lines are of a hole in a supercell of 96 atoms of the bulk crystal, at the slab's calculated lattice. The scales' crystals have lattices of their own, so even a pure metal's line can differ a little from the one that sets its scale.", "binding_energy_eV": {"Ni 2p3/2": {"r²SCAN": 853.74, "RPBE": 853.68, "PBEsol": 853.66}, "Si 2p3/2": {"r²SCAN": 99.57, "RPBE": 99.68, "PBEsol": 99.77}}, "clean_face's_work_function_eV": {"r²SCAN": 4.72, "RPBE": 4.54, "PBEsol": 4.73}, "work_function_with_the_species_in_r²SCAN_eV": 4.25}, "lines": [{"line": "In 3d5/2", "atom": "In1", "which_is": "In in CH3In, bonded to C, and to 2 Ni and 2 Si of the surface", "atoms_like_it_with_itself": 1, "bond_lengths_ang": {"C": [2.16], "surface Ni": [2.62, 2.77], "surface Si": [2.7, 2.8]}, "height_over_the_clean_face's_outermost_heavy_atom_ang": 1.8, "binding_energy_eV": {"r²SCAN": 443.83, "RPBE": 443.87, "PBEsol": 443.88}, "shifts": [{"from": "free InMe3's In bonded to 3 C", "eV": {"r²SCAN": -1.94, "RPBE": -1.99, "PBEsol": -1.9}, "initial-state_part_in_r²SCAN_eV": 1.2, "final-state_part_in_r²SCAN_eV": -3.14}], "in_r²SCAN": {"bader_charge_without_and_with_the_hole_e": [0.71, 0.67], "species'_gain_of_bader_electrons_with_the_hole": 1.03, "correction_for_the_hole's_images_already_included_eV": 0.0}}, {"line": "C 1s", "atom": "C2", "which_is": "C in CH3, bonded to 3 H, and to Si of the surface", "atoms_like_it_with_itself": 2, "bond_lengths_ang": {"H": [1.09, 1.09, 1.09], "surface Si": [1.89]}, "height_over_the_clean_face's_outermost_heavy_atom_ang": 1.9, "binding_energy_eV": {"r²SCAN": 283.58, "RPBE": 283.64, "PBEsol": 283.64}, "shifts": [{"from": "free InMe3's C bonded to 3 H and In", "eV": {"r²SCAN": -1.05, "RPBE": -1.15, "PBEsol": -1.1}, "initial-state_part_in_r²SCAN_eV": 0.97, "final-state_part_in_r²SCAN_eV": -2.02}], "in_r²SCAN": {"bader_charge_without_and_with_the_hole_e": [-0.73, -1.41], "species'_gain_of_bader_electrons_with_the_hole": 0.44, "correction_for_the_hole's_images_already_included_eV": -0.02}}, {"line": "C 1s", "atom": "C3", "which_is": "C in CH3In, bonded to 3 H and In", "atoms_like_it_with_itself": 1, "bond_lengths_ang": {"H": [1.09, 1.09, 1.09], "In": [2.16]}, "height_over_the_clean_face's_outermost_heavy_atom_ang": 3.9, "binding_energy_eV": {"r²SCAN": 283.61, "RPBE": 283.7, "PBEsol": 283.71}, "shifts": [{"from": "free InMe3's C bonded to 3 H and In", "eV": {"r²SCAN": -1.02, "RPBE": -1.1, "PBEsol": -1.03}, "initial-state_part_in_r²SCAN_eV": 1.07, "final-state_part_in_r²SCAN_eV": -2.09}], "in_r²SCAN": {"bader_charge_without_and_with_the_hole_e": [-0.39, -1.16], "species'_gain_of_bader_electrons_with_the_hole": 0.79, "correction_for_the_hole's_images_already_included_eV": -0.14}}, {"line": "Ni 2p3/2", "atom": "Ni4", "which_is": "surface Ni bonded to 4 Si, and to In of the species", "atoms_like_it_with_itself": 2, "bond_lengths_ang": {"Si": [2.19, 2.28, 2.3, 2.37], "species In": [2.77]}, "height_over_the_clean_face's_outermost_heavy_atom_ang": -0.1, "binding_energy_eV": {"r²SCAN": 852.9, "RPBE": 852.86, "PBEsol": 852.85}, "shifts": [{"from": "the substrate's own line", "eV": {"r²SCAN": -0.84, "RPBE": -0.82, "PBEsol": -0.82}, "initial-state_part_in_r²SCAN_eV": -0.83, "final-state_part_in_r²SCAN_eV": -0.01}], "in_r²SCAN": {"bader_charge_without_and_with_the_hole_e": [-0.51, -0.11], "range_of_the_like_atoms'_initial-state_shifts_from_this_one_eV": [0.0, 0.1], "correction_for_the_hole's_images_already_included_eV": 0.0}}, {"line": "Si 2p3/2", "atom": "Si5", "which_is": "surface Si bonded to 4 Ni, and to In of the species", "atoms_like_it_with_itself": 2, "bond_lengths_ang": {"Ni": [2.27, 2.29, 2.33, 2.44], "species In": [2.7]}, "height_over_the_clean_face's_outermost_heavy_atom_ang": 0.0, "binding_energy_eV": {"r²SCAN": 99.12, "RPBE": 99.24, "PBEsol": 99.38}, "shifts": [{"from": "the substrate's own line", "eV": {"r²SCAN": -0.45, "RPBE": -0.43, "PBEsol": -0.39}, "initial-state_part_in_r²SCAN_eV": -0.25, "final-state_part_in_r²SCAN_eV": -0.2}], "in_r²SCAN": {"bader_charge_without_and_with_the_hole_e": [0.29, -0.43], "range_of_the_like_atoms'_initial-state_shifts_from_this_one_eV": [0.0, 0.16], "correction_for_the_hole's_images_already_included_eV": 0.0}}, {"line": "Si 2p3/2", "atom": "Si6", "which_is": "surface Si bonded to 4 Ni and Si, and to C of the species", "atoms_like_it_with_itself": 2, "bond_lengths_ang": {"Ni": [2.27, 2.35, 2.38, 2.38], "Si": [2.57], "species C": [1.89]}, "height_over_the_clean_face's_outermost_heavy_atom_ang": 0.2, "binding_energy_eV": {"r²SCAN": 99.2, "RPBE": 99.3, "PBEsol": 99.4}, "shifts": [{"from": "the substrate's own line", "eV": {"r²SCAN": -0.36, "RPBE": -0.38, "PBEsol": -0.36}, "initial-state_part_in_r²SCAN_eV": -0.46, "final-state_part_in_r²SCAN_eV": 0.1}], "in_r²SCAN": {"bader_charge_without_and_with_the_hole_e": [1.06, 0.11], "range_of_the_like_atoms'_initial-state_shifts_from_this_one_eV": [0.0, 0.1], "correction_for_the_hole's_images_already_included_eV": 0.0}}], "agreement_of_the_functionals": {"shifts_whose_sign_they_agree_on": 6, "shifts_whose_sign_they_disagree_on": 0, "their_mean_span": "0.06 eV, or 7% of the shifts' mean size"}, "clean_face's_top_atoms'_binding_energies_in_r²SCAN_eV": ["Si bonded to 4 Ni and Si, 0.0 Å deep: 98.99", "Ni bonded to 4 Si, 0.0 Å deep: 852.90", "Si bonded to 5 Ni, 0.0 Å deep: 99.49", "Ni bonded to 5 Si, 0.1 Å deep: 852.82", "Ni bonded to 6 Si, 1.4 Å deep: 853.49", "Si bonded to 6 Ni and Si, 1.7 Å deep: 99.35", "Ni bonded to 6 Si, 2.0 Å deep: 853.55"], "structure": {"about": "In Å, with z along the outward normal. The atoms with lines are numbered, and the rest of the species and the slab's nearest atoms follow.", "cell_ang": [[10.179, 0.0, 0.0], [0.0, 11.095, 0.0], [0.0, 0.0, 22.0]], "atoms": ["In1 0.00 0.00 0.00", "C2 5.86 3.84 0.18", "C3 -0.03 0.36 2.13", "Ni4 -1.20 1.70 -1.82", "Si5 0.53 -2.01 -1.72", "Si6 5.59 3.26 -1.61", "C 0.79 3.88 0.16", "H 0.23 3.27 0.87", "H 0.48 4.92 0.26", "H 1.85 3.81 0.42", "H -0.10 -0.58 2.66", "H -0.89 0.98 2.37", "H 0.88 0.88 2.41", "H 5.29 3.19 0.85", "H 5.54 4.87 0.32", "H 6.92 3.76 0.45", "Si 0.51 3.23 -1.60", "Si -0.24 0.58 -3.45", "Ni 3.88 1.79 -1.90", "Ni 1.32 -4.13 -1.83", "Si -2.77 2.53 -3.26", "Ni -1.23 -3.46 -1.86", "Ni 1.48 -0.88 -3.53", "Ni 6.41 1.08 -1.92", "Si -2.14 -0.48 -1.75", "Ni 6.54 4.69 -3.26", "Ni 4.02 4.08 -3.20", "Ni -1.07 -1.53 -3.50", "Ni 1.38 1.07 -1.96", "Si 2.32 -2.99 -3.41", "Ni -1.07 4.03 -3.18", "Si 3.06 -5.51 -1.77", "Si -2.06 -5.56 -1.76", "Si 3.17 -0.36 -1.80", "Ni -3.75 -4.12 -1.82", "Ni -1.18 1.98 -5.01", "Si 4.86 0.62 -3.47", "Si -0.21 -4.86 -3.30", "Si 0.51 -2.18 -5.11", "Si 5.60 3.50 -5.00"]}, "run_times": ["the ground state of a slab in VASP, in PBEsol and then RPBE and then r²SCAN (93 atoms): 1,294 s on 16 vCPUs (AMD EPYC).", "a core hole of a slab in VASP, in PBEsol and then RPBE and then r²SCAN, 6 runs (93 atoms): 1,103 to 4,119 s each on 16 vCPUs (AMD EPYC, Intel Xeon)."]}